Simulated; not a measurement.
{"formula": "Rb2NaLiSe2", "space_group": "Ibam", "property": "band gap", "method": {"name": "HSE06, without phonons or spin–orbit coupling, but for the values that name the coupling", "program": "dft", "known_error": "In our tests on 150 semiconductors to which it gave 1 to 4 eV, HSE06 missed the measured gap by 0.3 eV on average, and was up to about 1 eV too narrow in ionic ones."}, "notes": ["The change that spin–orbit coupling makes to the gap is from HSE06 made self-consistent with it.", "In our tests on 16 gaps under 4 eV, HSE06 with the coupling was 0.2 eV narrower than measured on average, and it can be 1 eV narrower in an ionic crystal.", "Coordinates of k are in the reciprocal axes of the conventional cell."], "values": {"band_gap_eV": 3.16, "gap_type": "indirect", "valence_top_at": "zone-boundary point k = (0, 1, 0)", "conduction_bottom_at": "Γ", "least_direct_gap_eV": 3.22, "least_direct_gap_at": "Γ", "band_gap_with_spin_orbit_eV": 3.03, "least_direct_gap_with_spin_orbit_eV": 3.1}, "structure": {"cell": {"a": 6.714, "b": 15.108, "c": 6.67}, "sites": [["Rb", "8j", 0.2515, 0.328, 0], ["Na", "4a", 0, 0, 0.25], ["Li", "4b", 0.5, 0, 0.25], ["Se", "8j", 0.23, 0.5973, 0]], "relaxed_in": "r²SCAN+rVV10", "starting_structure": "a calculated one from the Alexandria database"}, "ground_state": {"method": "r²SCAN+rVV10", "program": "dft", "energy_above_hull_meV_per_atom": 10, "band_gap_eV": 2.75, "magnetic_order": "none"}, "run_times": {"this_property": ["HSE06 single point with band energies, 2 runs (12 atoms, bands at 3 k-points): 12 s (32 k-points) and 16 s (16 k-points) on 16 vCPUs.", "r²SCAN+SOC single point with band energies (12 atoms, 3×3×3 k-mesh, with a search for the band edges over many further k-points): 18 s on 16 vCPUs (Intel Xeon).", "HSE06+SOC single point (12 atoms, 16 k-points): 72 s on 16 vCPUs (Intel Xeon).", "r²SCAN single point, 2 runs (12 atoms): 5 s (32 k-points) and 8 s (120 k-points) on 4 vCPUs (AMD EPYC).", "r²SCAN single point with band energies (12 atoms, 32 k-points, bands at 60 k-points): 7 s on 16 vCPUs (Intel Xeon).", "r²SCAN single point with band energies (12 atoms, 32 k-points, bands at 16 k-points): 13 s on 4 vCPUs (Intel Xeon).", "Together these used 35 vCPU-minutes."]}}